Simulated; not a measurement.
{"formula": "C8H12O2", "space_group": "P-1", "property": "electric field gradients and quadrupole couplings", "method": {"name": "r²SCAN+rVV10", "program": "dft", "known_error": "In our tests on 74 crystals, 83 quadrupole couplings of various elements lay typically 10% from the measured ones, and within 25% four times in five, though small ones can be far off."}, "notes": ["The gradients are for atoms at rest. Vzz is the tensor's principal value of largest size. A coupling is the size of eQVzz/h, for the isotope's tabulated quadrupole moment Q (Stone, IAEA, INDC(NDS)-0833, 2021). A site's number counts its element's sites in the structure's order.", "Our tests had no ²H. Where water or a CH₃, NH₃ or NH₄ group turns, a measured coupling is an average, and can be far smaller.", "The remaining notes are on the crystal's structure and ground state.", "In a crystal of molecules, the gap in r²SCAN+rVV10 was typically 35 to 45% narrower than by G₀W₀ in our tests."], "caution": "Some of these results are doubtful; see the notes after them.", "values": {"sites": {"C1": {"Vzz_1e21_V_per_m2": -0.45, "asymmetry": 0.9}, "C2": {"Vzz_1e21_V_per_m2": -1.08, "asymmetry": 0.93}, "C3": {"Vzz_1e21_V_per_m2": 0.59, "asymmetry": 0.9}, "C4": {"Vzz_1e21_V_per_m2": -0.86, "asymmetry": 0.93}, "C5": {"Vzz_1e21_V_per_m2": -0.49, "asymmetry": 0.72}, "C6": {"Vzz_1e21_V_per_m2": 0.59, "asymmetry": 0.84}, "C7": {"Vzz_1e21_V_per_m2": 4.22, "asymmetry": 0.87}, "C8": {"Vzz_1e21_V_per_m2": 0.92, "asymmetry": 0.78}, "H1": {"Vzz_1e21_V_per_m2": 2.76, "asymmetry": 0.02, "isotope": "2H", "quadrupole_coupling_size_MHz": 0.191, "highest_NQR_line_MHz": 0.144}, "H2": {"Vzz_1e21_V_per_m2": 2.79, "asymmetry": 0.01, "isotope": "2H", "quadrupole_coupling_size_MHz": 0.193, "highest_NQR_line_MHz": 0.145}, "H3": {"Vzz_1e21_V_per_m2": 2.77, "asymmetry": 0.02, "isotope": "2H", "quadrupole_coupling_size_MHz": 0.192, "highest_NQR_line_MHz": 0.144}, "H4": {"Vzz_1e21_V_per_m2": 2.72, "asymmetry": 0.01, "isotope": "2H", "quadrupole_coupling_size_MHz": 0.188, "highest_NQR_line_MHz": 0.141}, "H5": {"Vzz_1e21_V_per_m2": 2.69, "asymmetry": 0.04, "isotope": "2H", "quadrupole_coupling_size_MHz": 0.186, "highest_NQR_line_MHz": 0.141}, "H6": {"Vzz_1e21_V_per_m2": 2.8, "asymmetry": 0.02, "isotope": "2H", "quadrupole_coupling_size_MHz": 0.194, "highest_NQR_line_MHz": 0.146}, "H7": {"Vzz_1e21_V_per_m2": 2.76, "asymmetry": 0.01, "isotope": "2H", "quadrupole_coupling_size_MHz": 0.191, "highest_NQR_line_MHz": 0.144}, "H8": {"Vzz_1e21_V_per_m2": 2.45, "asymmetry": 0.14, "isotope": "2H", "quadrupole_coupling_size_MHz": 0.17, "highest_NQR_line_MHz": 0.133}, "H9": {"Vzz_1e21_V_per_m2": 2.81, "asymmetry": 0.01, "isotope": "2H", "quadrupole_coupling_size_MHz": 0.194, "highest_NQR_line_MHz": 0.146}, "H10": {"Vzz_1e21_V_per_m2": 2.8, "asymmetry": 0.02, "isotope": "2H", "quadrupole_coupling_size_MHz": 0.194, "highest_NQR_line_MHz": 0.146}, "H11": {"Vzz_1e21_V_per_m2": 2.79, "asymmetry": 0.01, "isotope": "2H", "quadrupole_coupling_size_MHz": 0.193, "highest_NQR_line_MHz": 0.145}, "H12": {"Vzz_1e21_V_per_m2": 2.78, "asymmetry": 0.01, "isotope": "2H", "quadrupole_coupling_size_MHz": 0.192, "highest_NQR_line_MHz": 0.144}, "O1": {"Vzz_1e21_V_per_m2": 12.4, "asymmetry": 0.18, "Vzz_axis": "at 45° to the line to its nearest atom, an H", "isotope": "17O", "quadrupole_coupling_size_MHz": 7.68, "highest_NQR_line_MHz": 2.29}, "O2": {"Vzz_1e21_V_per_m2": -13.5, "asymmetry": 0.29, "Vzz_axis": "at 87° to its shortest bond (to C)", "isotope": "17O", "quadrupole_coupling_size_MHz": 8.34, "highest_NQR_line_MHz": 2.46}}}, "structure": {"cell": {"a": 5.751, "b": 5.909, "c": 10.495, "alpha": 102.11, "beta": 90.21, "gamma": 94.5}, "sites": [["C", "2i", 0.0243, 0.4865, 0.3165], ["C", "2i", 0.0556, 0.6767, 0.2369], ["C", "2i", 0.179, 0.8783, 0.3371], ["C", "2i", 0.237, 0.5718, 0.1362], ["C", "2i", 0.285, 0.4958, 0.3522], ["C", "2i", 0.3391, 0.7539, 0.4156], ["C", "2i", 0.3571, 0.7556, 0.0756], ["C", "2i", 0.3942, 0.45, 0.2166], ["H", "2i", 0.0444, 0.6815, 0.7416], ["H", "2i", 0.05, 0.9713, 0.3992], ["H", "2i", 0.0855, 0.4638, 0.5989], ["H", "2i", 0.0999, 0.2785, 0.8086], ["H", "2i", 0.1438, 0.4456, 0.058], ["H", "2i", 0.2766, 1.0053, 0.2918], ["H", "2i", 0.2961, 0.7883, 0.519], ["H", "2i", 0.3042, 0.9661, 0.9645], ["H", "2i", 0.3342, 0.3778, 0.4129], ["H", "2i", 0.3861, 0.2642, 0.1742], ["H", "2i", 0.4238, 0.4819, 0.7809], ["H", "2i", 0.5237, 0.8089, 0.4088], ["O", "2i", 0.217, 0.8391, 0.0002], ["O", "2i", 0.4369, 0.1709, 0.9037]], "relaxed_in": "r²SCAN+rVV10", "starting_structure": "a measured one from the Crystallography Open Database"}, "ground_state": {"method": "r²SCAN+rVV10", "program": "dft", "energy_above_hull_meV_per_atom": 105, "magnetic_order": "none"}, "notes_on_the_results": {"notes": ["By Löwdin's projections, O1's p orbital along the axis of Vzz holds 1.36 electrons, and the two across it 1.73 each on average; O2's p orbital along the axis of Vzz holds 1.81 electrons, and the two across it 1.49 each on average. These counts move charge from anions to cations, so they compare only between sites with like neighbours, and to about 0.03 electron. In our tests such counts followed large changes of a gradient, but not always those of about 10%.", "Where the asymmetry is near 1, Vzz's sign and axis say little.", "The remaining notes are on the crystal's structure and ground state.", "Its volume ends 7% smaller than in the measured structure from which it began. The calculation leaves out thermal and zero-point expansion."]}, "run_times": {"this_property": ["r²SCAN+rVV10 single point with electric field gradients (44 atoms, 126 k-points): 15 s on 16 vCPUs (AMD EPYC).", "r²SCAN+rVV10 single point (44 atoms, 126 k-points): 22 s on 16 vCPUs (AMD EPYC).", "Together these used 9.9 vCPU-minutes."]}}